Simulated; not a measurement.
{"formula": "TiAsSe4", "space_group": "C2/m", "property": "plasma frequency and Fermi velocity", "method": {"name": "r²SCAN+rVV10", "program": "The DFT code and BoltzTraP2 26.3.1", "known_error": "In our tests on 28 metals, its plasma frequencies missed the measured ones by 13% in the median and were mostly too high, most of all in the magnets Fe and FeSn, at 1.7 and 2.6 times the measured."}, "notes": ["BoltzTraP2 interpolated the bands from 414 irreducible k-points. The sums over the Fermi surface are at 300 K, without spin–orbit coupling. The plasma frequency is Drude's, unscreened. All electrons are taken to have one mean free path λ, which isn't calculated. Correlations that make electrons heavier are left out."], "values": {"plasma_frequency_eV": 2.87, "rms_fermi_velocity_1e5_m_per_s": 3.92, "resistivity_times_mean_free_path_1e-16_ohm_m2": 26.1, "lowest_plasma_frequency_eV": 1.4, "highest_plasma_frequency_eV": 3.93, "resistivity_times_mean_free_path_along_best_axis_1e-16_ohm_m2": 13.9, "resistivity_times_mean_free_path_along_worst_axis_1e-16_ohm_m2": 76.9}, "structure": {"cell": {"a": 13.733, "b": 3.512, "c": 6.466, "beta": 118.11}, "sites": [["Ti", "2a", 0, 0, 0], ["As", "2d", 0, 0.5, 0.5], ["Se", "4i", 0.1258, 0, 0.4461], ["Se", "4i", 0.3768, 0, 0.0445]], "relaxed_in": "r²SCAN+rVV10", "starting_structure": "a calculated one from the Alexandria database"}, "ground_state": {"method": "r²SCAN+rVV10", "program": "dft", "energy_above_hull_meV_per_atom": 73, "magnetic_order": "none"}, "notes_on_the_results": {"notes": ["The plasma frequency is 3.93 eV along b, 2.70 at 11° from c and 1.40 at 11° from the normal to the bc plane, with a root mean square of 2.87. On their own k-mesh, these sums have 0.47 states per eV and atom at the Fermi level.", "The resistivity times λ is 13.9 × 10⁻¹⁶ Ω m² along b, 33.6 at 16° from c and 76.9 at 16° from the normal to the bc plane, with a harmonic mean of 26.1."]}, "run_times": {"this_property": ["r²SCAN+rVV10 single point with band energies, 3 runs (6 atoms, 384 k-points): from 9 s (bands at 146 k-points) to 13 s (bands at 320 k-points) on 16 vCPUs (AMD EPYC), summing to 33 s.", "BoltzTraP2, band interpolation and Boltzmann transport, 2 runs (6 atoms, 3 bands): 3 s (146 irreducible k-points) and 3 s (414 irreducible k-points) on 4 vCPUs (AMD EPYC).", "Together these used 9.2 vCPU-minutes."]}}